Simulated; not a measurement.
{"formula": "Co2(SO4)3", "space_group": "R-3c", "property": "lattice thermal conductivity", "of": {"temperature_K": 300}, "method": {"name": "harmonic phonons by finite displacements in r²SCAN+U", "program": "Our DFT code for the forces and phonopy 4.13 for the interpolation, with our own scripts for the force constants and sums", "known_error": "In our tests of r²SCAN, 11 of 136 crystals with a measured structure had an imaginary mode, and in 7 crystals whose lowest mode was at 20i to 73i cm⁻¹, VASP's lay within 9 cm⁻¹ of it."}, "notes": ["Wavevectors q are in the reciprocal axes of the conventional cell.", "The remaining notes are on the crystal's structure and ground state.", "In our tests on oxides, the gap in r²SCAN with a U missed measured ones by 0.5 eV on average, and was about as often too wide as too narrow.", "r²SCAN+U can choose the wrong magnetic order, or give one to a crystal that really has none."], "caution": "Some of these results are doubtful; see the notes after them.", "values": {"conductivity_W_per_m_K": null}, "structure": {"cell": {"a": 8.523, "c": 20.831}, "sites": [["Co", "12c", 0, 0, 0.1412], ["S", "18e", 0.2925, 0, 0.25], ["O", "36f", 0.009, 0.201, 0.1914], ["O", "36f", 0.0226, 0.193, 0.9167]], "relaxed_in": "r²SCAN+U (U = 2.3 eV on Co)", "starting_structure": "a calculated one from the Alexandria database"}, "ground_state": {"method": "r²SCAN+U", "program": "our DFT code", "energy_above_hull_meV_per_atom": 42, "magnetic_order": "antiferromagnetic", "kind_of_order_is_decided_in_this_method": false}, "notes_on_the_results": {"notes": ["No conductivity was calculated, since the Boltzmann equation needs every phonon to be real.", "There are imaginary modes at 4 of the 4 wavevectors that were calculated. The lowest calculated mode is 173i cm⁻¹ at q = (0, 1/2, 1). It has 93% of its kinetic energy on O. O moves furthest. So the crystal would distort at 0 K, unless zero-point motion prevents it. Heat can make such a structure stable, which harmonic phonons can't show.", "The remaining notes are on the crystal's structure and ground state.", "Another structure of this formula, one built by analogy with a form of Fe₂S₃O₁₂, in space group P-1, lies 13 meV per atom below the crystal."]}, "run_times": {"this_property": ["Our DFT code, r²SCAN+U single point, 80 runs (spin-polarised): from 30 s (34 atoms, 4×4×4 k-mesh) to 4.0 min (68 atoms, 32 k-points) on 16 vCPUs, summing to 3.3 h.", "Our DFT code, PBEsol+U single point, 2 runs (34 atoms, 3×3×3 k-mesh, spin-polarised): 26 to 29 s each on 4 vCPUs (AMD EPYC).", "Our DFT code, PBEsol+U single point, 2 runs (34 atoms, spin-polarised): 21 s (108 k-points) and 23 s (128 k-points) on 16 vCPUs (AMD EPYC).", "Our DFT code, PBEsol+U search for the lowest filling of the orbitals (34 atoms, 9 k-points, spin-polarised, light settings): 69 s on 4 vCPUs (AMD EPYC).", "Our DFT code, PBEsol+U relaxation (34 atoms, 50 k-points, spin-polarised, 8 steps): 30 s on 16 vCPUs (AMD EPYC).", "Our DFT code, PBEsol+U single point with band energies, 3 runs (34 atoms, 108 k-points, spin-polarised): from 25 s (bands at 7 k-points) to 44 s (bands at 51 k-points) on 16 vCPUs (AMD EPYC), summing to 96 s.", "Our DFT code, PBEsol+U DFPT permittivity and Born charges with their ground state (34 atoms, 108 k-points, further k-points of its own for the field's response, spin-polarised): 6.6 min on 16 vCPUs (AMD EPYC).", "phonopy, phonon spectrum and thermal properties from given force constants (34 atoms): 9 s on 4 vCPUs (Intel Xeon).", "phonopy, phonon density of states from given force constants (34 atoms): 4 s on 4 vCPUs (Intel Xeon).", "Together these used 56 vCPU-hours."]}}